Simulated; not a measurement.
{"series": "MoO2Br2* + SiI3* → MoO2Br* + SiBrI3*, on the clean faces of conductors", "what_changes": "the face", "about": "These values are gathered from the members' own records, and the series may have further members that aren't given here. A pair of members is compared in the methods that have both. The methods disagree on it if two put it in opposite orders, each by more than any stated margin, and it's otherwise too close to tell if one is within that margin. Signs are counted likewise. A percentage is null where the mean size is within the margin. Agreement between methods doesn't show that they're right.", "quantities": [{"quantity": "the reaction's energy, in eV"}, {"quantity": "the barrier, as the rise from the reactants to the highest of them, the top and the products, in eV", "methods_and_checks": ["Plane-wave PAW DFT. rev-vdW-DF2 made the structures and vibrations, from starts that learned potentials proposed, and r²SCAN+rVV10, optB88-vdW and RPBE are single points on those structures. optB88-vdW is close kin to rev-vdW-DF2, so their agreement shows little, and RPBE has no dispersion, so it binds large fragments too weakly. A star marks what is adsorbed. Each fragment is alone in its cell on a clean face, where a film that grows is crowded and rough. Energies are electronic, with no zero-point energy unless they say so. Against 15 barriers of small molecules on Ru, Rh, Ir and NiAl, derived from measurements (three are those of functionals that match molecular beams, one of them RPBE), the mean absolute error was 0.41 eV (46% of the mean size) in rev-vdW-DF2, 0.50 (55%) in r²SCAN+rVV10, 0.35 (39%) in optB88-vdW and 0.16 (18%) in RPBE. On average rev-vdW-DF2 put the 7 from the gas 0.56 eV (77%) too low, the 5 splittings on the surface 0.29 eV (31%) too low and the 3 recombinations 0.28 eV (22%) too high. In rev-vdW-DF2, 29 differences between them of over 0.2 eV (0.87 on average) were 58% off, and 86% had the right sign. So rev-vdW-DF2 missed our pass mark (0.2 eV and 25%, with differences under 50% off and 85% right in sign). RPBE met it. Trends between faces are barely tested. No measured case had a halogen, a precursor or a large ligand, or was on Mo or a silicide. In all 26 whole reactions that were checked against tabulated enthalpies (of metal halides, carbonyls and RuO₄), all four methods put the way from the gaseous precursor to the film too far uphill, by a mean 1.6 to 1.9 eV a molecule (47% to 57% of the mean size). Their spread doesn't show this error, and how it's shared among the steps is unknown."], "members": [{"member": "Mo₃Si(110)", "note": "On the lowest proposed path DFT couldn't converge this step's saddle, so the barrier is only an estimate, which may be too high or too low. ", "rev-vdW-DF2": 1.25, "r²SCAN+rVV10": 1.26, "optB88-vdW": 1.16, "RPBE": 0.84}, {"member": "Mo₅Si₃(110)", "note": "On the lowest proposed path DFT found no saddle, and its start relaxed straight to the products. ", "rev-vdW-DF2": 0.61, "r²SCAN+rVV10": 0.8, "optB88-vdW": 0.41, "RPBE": 0.19}, {"member": "hexagonal MoSi₂(10-11)", "note": "Further bonds part past its top. SiBrI3* is taken as it lands from the gas, with no full bond from its Si to the slab. A form with one may be much lower, and may be the one in which it lands on another face. SiI3* moves an atom of the slab by 0.9 Å, so it doesn't simply lie on the face as that was cut. The top moves an atom of the slab by 1.37 Å, so it doesn't simply lie on the face as that was cut. ", "rev-vdW-DF2": 1.28, "r²SCAN+rVV10": 1.41, "optB88-vdW": 1.08, "RPBE": 1.14}, {"member": "tetragonal MoSi₂(110)", "rev-vdW-DF2": 1.3, "r²SCAN+rVV10": 1.47, "optB88-vdW": 1.24, "RPBE": 1.26}, {"member": "tetragonal MoSi₂(112)", "note": "Further bonds part past its top. SiBrI3* is taken as it lands from the gas, with no full bond from its Si to the slab. A form with one may be much lower, and may be the one in which it lands on another face. MoO2Br* moves distant atoms of the slab by up to 0.41 Å, so its energy may include a change of the face itself.", "rev-vdW-DF2": 0.49, "r²SCAN+rVV10": 0.59, "optB88-vdW": 0.58, "RPBE": 0.66}]}]}